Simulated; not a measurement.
{"formula": "Sc5MgZn4", "space_group": "P4/mmm", "property": "optical response and colour of a metal", "method": {"name": "r²SCAN", "program": "dft", "known_error": "In our tests on 21 metals, its reflectance near 633 nm missed the measured one by 4 percentage points in the median, but by 19 to 28 in copper, TiN and AuAl₂, and in an earlier test by 38 in VN."}, "notes": ["The spectrum is that of independent particles, without local fields or spin–orbit coupling. The free electrons' damping isn't calculated, but taken as 0.1 eV. The transitions between bands are smeared by 0.1 eV, and their lifetimes, which would smooth peaks and dips, are left out.", "A reflectance is a flat surface's at normal incidence, and the colour is that of its mirror reflection in daylight. They and ε are means over polarisations. The film is free-standing and has that mean ε, and the sunlight is AM1.5G. The sphere is far smaller than the wavelength, and a value for a range is a mean over photon energy.", "The lowest plasmon is taken as the first energy at which ε₁ rises through zero with an ε₂ under 2, or under 5 if that zero is sharp. The strongest peak of energy loss can lie far higher. Over 8 eV ε₁ often grazes zero, so the plasmon can be many eV wide, and another zero could have counted. Its energy hasn't been tested against measurement."], "structure": {"cell": {"a": 3.339, "c": 17.448}, "sites": [["Sc", "1a", 0, 0, 0], ["Sc", "2g", 0, 0, 0.1904], ["Sc", "2g", 0, 0, 0.3789], ["Mg", "1d", 0.5, 0.5, 0.5], ["Zn", "2h", 0.5, 0.5, 0.0956], ["Zn", "2h", 0.5, 0.5, 0.2862]], "relaxed_in": "r²SCAN", "starting_structure": "a calculated one from the Alexandria database"}, "values": {"unscreened_plasma_energy_of_free_electrons_eV": 3.5, "least_unscreened_plasma_energy_over_polarisations_eV": 3.15, "polarisation_of_plasmon_and_onset": "across c", "lowest_plasmon_eV": 13.08, "interband_onset_eV": null, "reflectance_percent": {"450 nm": 47, "550 nm": 52, "633 nm": 54, "650 nm": 54}, "permittivity_at_633_nm": {"ε1": -2.3, "ε2": 17}, "interband_ε2": {"0.5 eV": 32, "0.75 eV": 19, "1 eV": 21, "1.25 eV": 22, "1.5 eV": 23, "2 eV": 16, "3 eV": 9.9, "5 eV": 7.7}, "plasmonic_quality_−ε1/ε2_at_633_nm": 0.14, "colour_CIELAB": {"L*": 77, "a*": 0, "b*": 5, "C*": 5}, "sunlight_absorbed_by_an_opaque_piece_percent": 46, "daylight_through_a_10_nm_film_percent": 30, "width_of_hyperbolic_range_eV": 0.0, "absorption_of_a_small_sphere_in_water_um2_per_um3": {"400 to 700 nm": 21, "700 to 1350 nm": 6.1}, "mean_interband_ε2_from_800_to_2500_nm": 22}, "ground_state": {"method": "r²SCAN", "program": "dft", "energy_above_hull_meV_per_atom": 4, "magnetic_order": "none"}, "notes_on_the_results": {"notes": ["The free electrons' plasma energy is 3.50 eV (3.7 across c and 3.2 along c). The plasmon is given for light polarised across c, where the crystal conducts best. That polarisation's ε₁ first rises through zero at 0.95 eV, but with an ε₂ of 23 that is too damped to count as a plasmon. The lowest zero that is sharp, or has little loss, is the plasmon at 13.08 eV.", "Up to 8 eV, the mean ε₂ of the transitions between bands has local peaks of 24 at 1.2 eV and 12 at 5.9 eV. For light polarised across c, the ε₂ of the transitions between bands is already over 1 at 0.3 eV, the lowest energy that is looked at, so no onset is given. A clear window, in which it stays under 1 just above the plasmon, is looked for only where the plasmon lies under 5 eV.", "At 633 nm, depending on the polarisation, it reflects 51% across c and 59% along c, a contrast of 7 points by the unrounded values.", "The absorption of a small sphere of it in water has no strong, clear peak between 0.5 and 5 eV, but rises to 55 μm² per μm³ by 5 eV. The sphere's plasmon needs ε₁ near −3.5 and a small ε₂.", "From 3.19 eV to 3.72 eV, ε₁ is negative for one polarisation and positive for another, and that is the widest of several such stretches. But to count as hyperbolic it has to be larger in size than ε₂ in both, and no such range is 0.05 eV wide. Within that stretch it comes nearest at 3.34 eV, where ε is −0.66 + 8.4i across c and 0.65 + 8.3i along c."]}, "run_times": {"this_property": ["r²SCAN single point with independent-particle optics (10 atoms, 324 k-points, 162-point k-mesh for the optics, 141 bands, k·p interpolation between the k-points): 76 s on 4 vCPUs (AMD EPYC)."]}}